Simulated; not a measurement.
{"formula": "La3Ni2Si2", "space_group": "Immm", "property": "electric field gradients and quadrupole couplings", "method": {"name": "r²SCAN", "program": "our DFT code", "known_error": "In our tests on 74 crystals, 83 quadrupole couplings of various elements lay typically 10% from the measured ones, and within 25% four times in five, though small ones can be far off."}, "notes": ["The gradients are for atoms at rest. Vzz is the tensor's principal value of largest size. A coupling is the size of eQVzz/h, for the isotope's tabulated quadrupole moment Q (Stone, IAEA, INDC(NDS)-0833, 2021). A site's number counts its element's sites in the structure's order.", "The gradient at Ni is less sure than the known error says. In our repeats of gradients over 0.3 × 10²¹ V/m² that passed our other checks, our DFT code's and VASP's sizes differed by over a quarter at 17 of 48 sites of Ni and 12 of 44 of Ir, against 4% of all others."], "caution": "Some of these results are doubtful; see the notes after them.", "values": {"sites": {"La1": {"Vzz_1e21_V_per_m2": -11.4, "asymmetry": 0.93, "Vzz_axis": "along b", "isotope": "139La", "quadrupole_coupling_size_MHz": 56.6, "highest_NQR_line_MHz": 11.0}, "La2": {"Vzz_1e21_V_per_m2": 9.67, "asymmetry": 0.13, "Vzz_axis": "along c", "isotope": "139La", "quadrupole_coupling_size_MHz": 48.1, "highest_NQR_line_MHz": 10.3}, "Ni": {"Vzz_1e21_V_per_m2": -5.48, "asymmetry": 0.43, "isotope": "61Ni", "quadrupole_coupling_size_MHz": 21.5, "highest_NQR_line_MHz": 11.1}, "Si": {"Vzz_1e21_V_per_m2": -0.9, "asymmetry": 0.86}}}, "structure": {"cell": {"a": 4.203, "b": 4.391, "c": 17.53}, "sites": [["La", "2a", 0, 0, 0], ["La", "4j", 0.5, 0, 0.1793], ["Ni", "4i", 0, 0, 0.4306], ["Si", "4j", 0.5, 0, 0.368]], "relaxed_in": "r²SCAN", "starting_structure": "a guess, made by putting other elements into another crystal's structure, and relaxing or resizing it with learned potentials"}, "ground_state": {"method": "r²SCAN", "program": "our DFT code", "energy_above_hull_meV_per_atom": 48, "magnetic_order": "none"}, "notes_on_the_results": {"notes": ["At Ni and Si, a coarser mesh of k-points may change the gradient by up to a quarter, or by 0.04 × 10²¹ V/m² where it is small.", "Where the asymmetry is near 1, Vzz's sign and axis say little."]}, "run_times": {"this_property": ["Our DFT code, r²SCAN single point with electric field gradients, 2 runs (7 atoms): 7 s (1,125 k-points) and 17 s (2,560 k-points) on 16 vCPUs (AMD EPYC)."]}}